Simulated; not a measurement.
{"formula": "AlCr3VSe8", "space_group": "R3m", "property": "piezoelectric response", "method": {"name": "r²SCAN+U (U = 1 eV on Cr and 1 eV on V), from the Berry phases and stresses of strained cells, the Born charges and the vibrations at Γ, at 0 K, with those charges from Berry phases, and with the electronic permittivity in PBEsol+U (U = 2.8 eV on Cr and 2.4 eV on V), in its magnetic order", "program": "dft", "known_error": "In our tests of r²SCAN on three crystals like wurtzite, d₃₃ was 2 to 20% from the measured one, and a soft crystal's coefficients, or those whose electrons' and atoms' parts largely cancel, can be much further off; none of those tests was on a magnet or was in r²SCAN+U."}, "notes": ["The coefficients are the independent ones of one domain, in Voigt's notation, with x along a and y in the plane of a and b. e is for a held strain, and d for a free crystal. Both change sign in the inverted crystal.", "HSE06, or a U, can also open a gap in a crystal that is really a metal, and an insulator's response then doesn't apply to it.", "The remaining notes are on the crystal's structure and ground state.", "Without a U, r²SCAN can turn an insulating sulfide or selenide with moments into a metal, as r²SCAN did GaV₄S₈ in our tests, though most such metals had no gap in HSE06 either.", "r²SCAN can give a metal moments that are too large, or that the real one lacks, and can choose the wrong order."], "caution": "Some of these results are doubtful; see the notes after them.", "values": {"largest_longitudinal_e_C_per_m2": null, "largest_longitudinal_d_pC_per_N": null, "largest_shear_d_pC_per_N": null, "size_of_hydrostatic_d_pC_per_N": null, "largest_longitudinal_g_mV_m_per_N": null, "largest_thickness_coupling_k2_percent": null, "largest_shear_thickness_coupling_k2_percent": null, "largest_clamped_film_e31f_C_per_m2": null, "largest_harvesting_figure_GPa": null, "e_C_per_m2": null, "d_pC_per_N": null}, "structure": {"cell": {"a": 7.368, "c": 17.873}, "sites": [["Al", "3a", 0, 0, 0], ["Cr", "9b", 0.1578, 0.8422, 0.4587], ["V", "3a", 0, 0, 0.6047], ["Se", "3a", 0, 0, 0.3781], ["Se", "3a", 0, 0, 0.8659], ["Se", "9b", 0.1534, 0.8466, 0.7079], ["Se", "9b", 0.1687, 0.8313, 0.2037]], "relaxed_in": "r²SCAN", "starting_structure": "a guess, made by putting other elements into another crystal's structure, and relaxing or resizing it with learned potentials"}, "ground_state": {"method": "r²SCAN", "program": "dft", "energy_above_hull_meV_per_atom": 18, "magnetic_order": "ferromagnetic"}, "notes_on_the_results": {"notes": ["In r²SCAN the gap is under 0.3 eV, so the crystal was relaxed again in r²SCAN+U, with a U of 1 eV on Cr and 1 eV on V. These results are for that crystal, and the structure that is given is the one from which it began. The new cell is 1.4% larger, with the space group Cm, and its gap on the k-mesh is 0.41 eV. Any axes, sites and symmetries in these results are that group's.", "The numbers that follow are only as calculated, and are too unsure to count as results. In PBEsol+U the least direct gap is only 0.23 eV, under our limit of 0.3 eV, below which the response to a field may not be converged.", "Perturbation theory here doesn't take r²SCAN with spin, so the electronic permittivity, on which k² and g rest in part, is PBEsol+U's. HSE06 gave no electronic permittivity. The response to a field didn't converge with the k-points of our usual mesh, and no finer one was run. So PBEsol stood in for HSE06, with a U of 2.8 eV on Cr and 2.4 eV on V. In our tests PBEsol+U's value was 8 to 34% above HSE06's in seven magnets, and 81% in one with a narrow gap, so it doesn't compare well with another crystal's in HSE06.", "Piezoelectric stress coefficients, with x along a and y in the plane of a and b: e₁₁ = 0.06, e₁₂ = −0.08, e₁₃ = 0.09, e₁₅ = −0.07, e₂₄ = −0.05, e₂₆ = −0.05, e₃₁ = 0.12, e₃₂ = 0.11, e₃₃ = −0.25 and e₃₅ = 0.15 C/m².", "Elastic constants, with the atoms free and no field: C₁₁ = 96.9, C₁₂ = 35.1, C₁₃ = 32.1, C₂₂ = 99.4, C₂₃ = 33.4, C₃₃ = 109, C₄₄ = 29.4, C₅₅ = 25.9, C₆₆ = 31.9, C₁₅ = −8.5, C₂₅ = 6.4, C₃₅ = 0.0 and C₄₆ = 5.6 GPa.", "The longitudinal e is largest in size along (x, y, z) = (−0.38, 0.00, 0.92), at −0.33 C/m². Of that, −0.28 comes from the electrons with the atoms held, and −0.05 from the atoms' shifts.", "A plate's most nearly longitudinal thickness vibration has a coupling k² of up to 0.5%, with the plate's normal along (x, y, z) = (−0.40, 0.00, 0.92). Along it, the static permittivity with the cell held is 23.9, and the stiffness against stretching is 104 GPa. A shear thickness vibration's k² is up to 0.8%, with the normal along (x, y, z) = (0.32, 0.00, 0.95). Its motion is along (x, y, z) = (0.98, 0.00, −0.21), with an e of 0.18 C/m² in size and a stiffness at zero field of 24.3 GPa. The static permittivity along that normal is 19.0.", "In a film that its substrate holds in the plane, the transverse coefficient e₃₁,f, which is the charge on its faces for a stretch in the plane, is up to 0.29 C/m² in size, with the film's normal along (x, y, z) = (−0.28, 0.00, 0.96). With that normal, e₃₁,f is +0.29 C/m² for a stretch along (x, y, z) = (0.96, 0.00, 0.28), against +0.21 for one across that. Of the +0.29, +0.26 comes from the electrons with the atoms held, and +0.03 from the atoms' shifts. The harvesting figure e₃₁,f²/ε is up to 0.41 GPa, with the normal along (x, y, z) = (−0.24, 0.00, 0.97), where the film's relative permittivity is 23.2.", "In size, the largest longitudinal d is 5.0 pC/N, along (x, y, z) = (−0.41, 0.00, 0.91). The largest voltage coefficient g of a plate with electrodes on its faces, which is d over the free crystal's permittivity, both along its normal, is 23.6 mV m/N, along (x, y, z) = (−0.37, 0.00, 0.93). The largest shear coefficient of any cut is 7.6 pC/N in size, with the field along (x, y, z) = (0.25, 0.00, 0.97), and the shear in a plane that contains the field. The hydrostatic coefficient, which is the polarisation that an equal pressure on all sides gives, is 0.4 pC/N in size.", "A run warned that its k-mesh is coarse for the Berry phase, since the states at two neighbouring points overlap by only 0.78. So e and the figures that follow from it may be off, by an amount that we haven't tested.", "The crystal has no gap in r²SCAN, and a separate run found one of 0.25 eV in HSE06. That gap is from a start with the d or f orbitals filled another way, which ends 4 meV per atom below the usual start, with no atom moved. A run from such a start needn't keep the magnetic order.", "A comparison in PBEsol, with a U of 2.8 eV on Cr and 2.4 eV on V, on the crystal relaxed again, gave no result. In PBEsol+U the least direct gap is only 0.21 eV, under our limit of 0.3 eV, below which the response to a field may not be converged. That relaxation, and any run in PBEsol with phonons or Berry phases, count in this record's times, but not in its values.", "The remaining notes are on the crystal's structure and ground state.", "The gap depends on the magnetic order: on the k-points of the final runs in r²SCAN, an order with opposed spins at +5.9 meV per Cr or V atom has a gap of about 0.5 eV, where the given order has none.", "The V ions lie on a symmetry axis and, by a rough count from the net moment, may have their d level partly filled, and no run started from a Jahn–Teller distortion that alternates from ion to ion. So r²SCAN could have missed a gap that needs such a distortion, or an order of the orbitals or charges.", "The ground state's Fermi level lies about 0.2 eV above a gap of about 0.3 eV, with 1 electron between them for every 13 atoms."]}, "run_times": {"this_property": ["r²SCAN+U single point, 20 runs (13 atoms, spin-polarised): from 9 s (24 k-points, light settings) to 2.1 min (36 k-points) on 4 vCPUs, summing to 16 min.", "r²SCAN+U single point (13 atoms, 192 k-points, spin-polarised): 87 s on 16 vCPUs (AMD EPYC).", "r²SCAN+U search for the lowest filling of the orbitals, 3 runs (13 atoms, 2×2×2 k-mesh, spin-polarised, light settings): 9 s to 4.5 min each on 4 vCPUs, summing to 6.4 min.", "r²SCAN+U relaxation, 4 runs (13 atoms, spin-polarised): from 36 s (4×4×4 k-mesh, 8 steps) to 90 s (5×5×5 k-mesh, 5 steps) on 16 vCPUs, summing to 3.6 min.", "r²SCAN+U single point with band energies, 3 runs (13 atoms, 5×5×5 k-mesh, spin-polarised): from 25 s (bands at 34 k-points) to 58 s (bands at 143 k-points) on 16 vCPUs, summing to 2.1 min.", "r²SCAN+U finite-difference Γ-point phonons with their ground state (13 atoms, 5×5×5 k-mesh, spin-polarised): 16 min on 16 vCPUs (AMD EPYC).", "r²SCAN+U single point with Berry-phase polarisation, 56 runs (13 atoms, spin-polarised): from 20 s (5×5×5 k-mesh) to 4.0 min (7×7×7 k-mesh) on 16 vCPUs, summing to 51 min.", "HSE06 single point (13 atoms, 3×3×3 k-mesh, spin-polarised): 4.7 min on 16 vCPUs (Intel Xeon).", "HSE06 DFPT permittivity and Born charges with their ground state (13 atoms, 3×3×3 k-mesh, spin-polarised): 36 min on 32 vCPUs (AMD EPYC).", "PBEsol+U single point, 22 runs (13 atoms, spin-polarised): from 11 s (36 k-points) to 64 s (5×5×5 k-mesh) on 4 vCPUs, summing to 8.7 min.", "PBEsol+U single point (13 atoms, 192 k-points, spin-polarised): 27 s on 16 vCPUs (AMD EPYC).", "PBEsol+U search for the lowest filling of the orbitals, 3 runs (13 atoms, 2×2×2 k-mesh, spin-polarised, light settings): 16 to 32 s each on 4 vCPUs, summing to 65 s.", "PBEsol+U single point with band energies, 9 runs (13 atoms, 5×5×5 k-mesh, spin-polarised): from 16 s (bands at 17 k-points) to 50 s (bands at 143 k-points) on 16 vCPUs, summing to 4.2 min.", "PBEsol+U DFPT permittivity and Born charges with their ground state (13 atoms, 5×5×5 k-mesh, 7×7×7 k-mesh for the density and further k-points of its own for the field's response, spin-polarised): 10 min on 32 vCPUs (Intel Xeon).", "PBEsol+U relaxation, 2 runs (13 atoms, spin-polarised): 16 s (5×5×5 k-mesh, 2 steps) and 40 s (4×4×4 k-mesh, 8 steps) on 16 vCPUs (AMD EPYC).", "Together these used 49 vCPU-hours."]}}